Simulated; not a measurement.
{"material": "Pm-3m LaZn(111) on R-3c InF₃(0001)", "family": "metals on semiconductors and insulators", "design": {"substrate": "InF3", "film": "LaZn", "fit": 1}, "method": "One abrupt interface between two stoichiometric slabs in vacuum, at 0 K, with the film strained to the substrate. Indices are on the axes of each space group's standard setting. Each crystal was relaxed beforehand in r²SCAN+rVV10 in VASP. The learned potential PET-MAD ranked its faces and endings, and with D3 chose the arrangement, and but for magnetic metals and some other magnets set the film's thinning and inner displacements and each slab's far face, which DFT holds as they are. r²SCAN+rVV10 in our DFT code (PAW, 480 eV, dipole correction) relaxed up to 6 Å on each side of the interface, and the same atoms of each slab alone, for up to three pairs of endings. The values are those of the pair with the highest work of separation less the cost of its two cuts, which is the potential's less what the bare slabs gain in DFT. Band edges are those of the unstrained bulk crystals in HSE06, plus any spin–orbit shift from r²SCAN in VASP, lined up by the atoms' potentials in each slab's middle, and followed to the interface along any field there.", "check_against_measurements": {"summary": "The barriers were compared with published measurements on 249 pairs, whatever face was measured and with a pair's two barriers related by its measured gap, and were 0.45 eV off for electrons and 0.53 for holes (root mean square), with the largest misses on wide gaps. Their differences between two substrates under one metal beat predicting none, though for electrons only narrowly without the gaps of over 5 eV, but those between two metals on one substrate didn't: they were 0.44 eV off against 0.38, though 70% of those measured at 0.2 eV or more had the right sign. The works were compared with those of 62 pairs, mostly from liquid drops on ceramics or glass and then raised by 28% (the median by which the solid metals' calculated surface energies exceed their liquids' measured surface tensions), and were 0.76 J/m² too high on average, most of all on nitrides, SiC and diamond, and their differences were worse than predicting none (1.04 against 0.54 J/m²). The dipole is unchecked. Where two metals' barriers were calculated to differ by 0.65 eV or more, the measured difference was typically a third of that, so a ranking of metals is the calculation's, and may not hold in real contacts. The 25 electron barriers that were calculated at 0.6 eV or less, with 1.5 eV or more for holes, were 0.5 eV too low on average. About a fifth of the library was added after this comparison: most of its magnets, ordered alloys and semimetals, every crystal of over 24 atoms, and those with Pr, Nd or a noble gas. Eleven electron barriers with those metals, seven of them Cr's, were then 0.77 eV off, or 0.43 without Cr on BN, which was 2.2 eV too low. Three more were stopped unfinished.", "properties": {"electron barrier": {"bar": "missed, with an error in a change of substrate of 0.63 eV, against a bar of 0.40 and 1.31 for predicting no change", "least_change_taken_as_resolved": "0.65 eV"}, "hole barrier": {"bar": "missed, with an error in a change of substrate of 0.80 eV, against a bar of 0.40 and 1.71 for predicting no change", "least_change_taken_as_resolved": "0.8 eV"}}, "failed": {"a barrier's change between two metals on one substrate": "an error of 0.44 eV, against a bar of 0.40 and 0.38 for predicting no change", "work of separation": "an error in a change of 1.04 J/m², against a bar of 0.45 and 0.54 for predicting no change"}}, "known_limit": "Against measurements of liquid metals on crystals with a gap, this method's works of separation did worse than predicting no change. They are those of ideal, clean faces, and can be many times the measured ones, above all on diamond, SiC and nitrides. Our DFT code often warns that a k-mesh, which is shifted off Γ, lacks the crystal's symmetry. For 107 bulk crystals with that warning, the HSE06 gaps were within 0.1 eV of VASP's. Its effect on the slabs is untested.", "warnings": ["Nothing tests how far the two crystals would react in time, or whether this interface could be grown. Other faces, endings or oxygen contents can give very different values."], "caution": "Some of these results are doubtful; see the notes after them.", "substrate": {"formula": "InF3", "space_group": "R-3c", "lattice_lengths_A": [5.083, 5.083, 14.821], "face": "(0001)", "cells_in_the_ending": 2, "outer_planes_before_relaxing": "In, F₆ at 1.2 Å, In₂ at 2.5 Å", "on_the_relaxed_bare_face": "each element's outermost atom lies at a depth of 0.0 Å for F and 0.8 Å for In", "hse06_gap_eV": 6.44, "r2scan_rvv10_gap_without_spin_orbit_coupling_eV": 5.04, "spin_orbit_coupling_included": true, "bare_ionisation_energy_eV": 11.15, "bare_electron_affinity_eV": 4.71}, "film": {"formula": "LaZn", "space_group": "Pm-3m", "lattice_lengths_A": [3.736, 3.736, 3.736], "face": "(111)", "cells_in_the_ending": 1, "outer_planes_before_relaxing": "La, Zn at 1.1 Å, La at 2.2 Å", "on_the_relaxed_bare_face": "each element's outermost atom lies at a depth of 0.0 Å for La and 1.0 Å for Zn", "note": "The lattice lengths are the unstrained crystal's, and the bare levels the strained film's.", "bare_work_function_eV": 2.42}, "fit": "2 cells of LaZn(111) on 2 of InF₃(0001), with [10-1] along [11-20], in 44.7 Å² and 88 atoms; the film is strained by −3.8% and −3.8% in the plane and +3.8% along its normal", "values": {"electron_barrier_eV": -0.06, "hole_barrier_eV": 6.5, "work_of_separation_J_per_m2": 3.0, "shortest_distance_across_A": 2.28, "interface_dipole_eV": -2.23}, "standard_errors": {"electron_barrier_eV": 0.2, "hole_barrier_eV": 0.2, "interface_dipole_eV": 0.2}, "definitions": {"electron_barrier_eV": "The substrate's conduction edge less the Fermi level.", "hole_barrier_eV": "The Fermi level less the substrate's valence edge.", "work_of_separation_J_per_m2": "The energy to part the interface into two relaxed slabs, with the film still strained.", "shortest_distance_across_A": "The shortest distance between an atom of the substrate and one of the film.", "interface_dipole_eV": "How far joining raises the film's levels against the substrate's, from where a common vacuum level puts them.", "standard_errors": "Rough allowances for tied endings, a field in a slab, charge in r²SCAN's bands or a semimetal's gap on the k-mesh. They aren't statistical, and leave out the method's own error."}, "search": ["the learned potential PET-MAD, with D3's dispersion, relaxed 32 placings of 2 pairs of endings, and has a work of separation of 3.22 J/m² for this one", "InF₃(0001) is made neutral by a partly filled outer plane, and ends, before relaxing and in 2 cells of its face, in In, F₆ at 1.2 Å, In₂ at 2.5 Å", "LaZn ends, before relaxing and in one cell of its face, in La, Zn at 1.1 Å, La at 2.2 Å"], "other_endings": [], "bonding": "shortest distance across 2.28 Å (La–F, the film's atom first); contacts within 1.17 times their covalent radii and 0.7 Å of both atoms' shortest: La–F 17.9 per nm² at 2.28–2.57 Å, La–In 2.2 per nm² at 2.90 Å, Zn–In 2.2 per nm² at 3.05 Å", "structure": {"cell_A": [[-2.541, 4.402, 0.0], [-7.624, -4.402, 0.0], [0.0, 0.0, 44.8]], "symbols": "In F F F F F F In In F F F F F F In In F F F F F F In In F F F F F F In In F F F F F F In In F F F F F F In In F F F F F F In In F F F F F F In Zn La Zn La Zn La Zn La Zn La Zn La Zn La Zn La Zn La Zn La Zn La Zn La", "substrate_atoms": 64, "positions_from_the_learned_potential_A": [[-4.9, -2.67, 7.69], [-5.33, 1.79, 6.92], [-2.08, 1.09, 6.79], [-4.35, -0.77, 7.1], [-6.88, -2.54, 6.94], [-7.57, -0.06, 6.68], [-2.8, 3.58, 6.79], [-2.24, -0.78, 7.63], [-8.66, -1.65, 7.54], [-3.27, -0.03, 9.33], [-6.12, 1.4, 9.3], [-3.45, 3.02, 9.18], [-8.6, -0.09, 9.04], [-0.88, 1.47, 9.2], [-5.87, -1.54, 9.22], [-5.06, -0.01, 10.41], [-0.01, 0.02, 10.45], [-1.67, 0.04, 11.66], [-1.74, 2.93, 11.66], [-4.21, 1.43, 11.66], [-6.76, 0.04, 11.66], [-4.28, -1.47, 11.66], [-6.76, -2.97, 11.66], [-2.54, 1.47, 12.89], [-7.62, 1.47, 12.89], [-3.41, 2.9, 14.13], [-3.35, 0.0, 14.13], [-8.49, -2.9, 14.13], [-5.95, -1.5, 14.13], [-8.43, 0.0, 14.13], [-5.95, 1.5, 14.13], [-5.08, 2.93, 15.36], [-7.62, -1.47, 15.36], [-9.3, -1.43, 16.6], [-6.82, -2.93, 16.6], [-1.67, -0.04, 16.6], [-4.21, -1.43, 16.6], [-4.28, 1.47, 16.6], [-6.76, -0.04, 16.6], [-10.17, 0.0, 17.83], [-5.08, 0.0, 17.83], [-0.87, 1.43, 19.07], [-3.35, 2.93, 19.07], [-8.49, 0.04, 19.07], [-5.95, 1.43, 19.07], [-5.89, -1.47, 19.07], [-3.41, 0.04, 19.07], [-2.55, 1.47, 20.26], [-7.61, 1.47, 20.2], [-6.66, -3.06, 21.59], [-6.76, 0.07, 21.52], [-1.63, 2.73, 21.73], [-4.2, 1.58, 21.59], [-1.79, 0.01, 21.57], [-4.34, -1.47, 21.52], [-7.43, -1.49, 22.63], [-2.69, -1.44, 22.73], [-8.54, -0.62, 24.24], [-7.74, -3.04, 24.22], [-5.81, -1.29, 23.91], [-3.27, 0.23, 23.95], [-6.19, 1.56, 24.0], [-3.68, 3.05, 24.16], [-5.0, 0.21, 25.9], [-7.53, -4.2, 38.12], [-7.53, -1.26, 37.67], [-4.99, -2.73, 36.55], [-7.54, -4.2, 35.19], [-7.54, -1.26, 34.23], [-4.99, -2.72, 33.08], [-7.53, -4.19, 31.96], [-7.42, -1.19, 30.81], [-5.09, -2.8, 28.89], [-0.16, 0.05, 28.61], [-7.37, -1.19, 27.6], [-5.55, -3.04, 25.59], [-4.99, 0.2, 38.12], [-2.45, -1.26, 37.67], [-2.45, 1.67, 36.55], [-5.0, 0.21, 35.19], [-2.45, -1.26, 34.23], [-2.45, 1.68, 33.08], [-4.99, 0.21, 31.96], [-2.54, -1.32, 30.9], [-2.32, 1.74, 30.02], [-4.78, 0.32, 28.8], [-2.86, -1.5, 27.27], [-2.14, 1.83, 25.29]], "relaxed_positions_A": [[-4.9, -2.67, 7.69], [-5.33, 1.79, 6.92], [-2.08, 1.09, 6.79], [-4.35, -0.77, 7.1], [-6.88, -2.54, 6.94], [-7.57, -0.06, 6.68], [-2.8, 3.58, 6.79], [-2.24, -0.78, 7.63], [-8.66, -1.65, 7.54], [-3.27, -0.03, 9.33], [-6.12, 1.4, 9.3], [-3.45, 3.02, 9.18], [-8.6, -0.09, 9.04], [-0.88, 1.47, 9.2], [-5.87, -1.54, 9.22], [-5.06, -0.01, 10.41], [-0.01, 0.02, 10.45], [-1.67, 0.04, 11.66], [-1.74, 2.93, 11.66], [-4.21, 1.43, 11.66], [-6.76, 0.04, 11.66], [-4.28, -1.47, 11.66], [-6.76, -2.97, 11.66], [-2.54, 1.47, 12.89], [-7.62, 1.47, 12.89], [-3.41, 2.9, 14.13], [-3.35, 0.0, 14.13], [-8.49, -2.9, 14.13], [-5.95, -1.5, 14.13], [-8.43, 0.0, 14.13], [-5.95, 1.5, 14.13], [-5.08, 2.93, 15.36], [-7.62, -1.47, 15.36], [-9.3, -1.43, 16.6], [-6.82, -2.93, 16.6], [-1.67, -0.04, 16.6], [-4.21, -1.43, 16.6], [-4.28, 1.47, 16.6], [-6.76, -0.04, 16.6], [-10.17, 0.0, 17.83], [-5.08, 0.0, 17.83], [-0.87, 1.43, 19.07], [-3.35, 2.93, 19.07], [-8.49, 0.04, 19.07], [-5.95, 1.43, 19.07], [-5.89, -1.47, 19.07], [-3.41, 0.04, 19.07], [-2.56, 1.47, 20.3], [-7.61, 1.47, 20.25], [-6.67, -3.06, 21.59], [-6.76, 0.04, 21.52], [-1.63, 2.75, 21.7], [-4.22, 1.58, 21.59], [-1.79, -0.01, 21.57], [-4.31, -1.47, 21.52], [-7.45, -1.5, 22.67], [-2.68, -1.44, 22.79], [-8.56, -0.61, 24.26], [-7.76, -3.03, 24.24], [-5.79, -1.3, 23.91], [-3.25, 0.25, 23.96], [-6.17, 1.54, 24.03], [-3.65, 3.05, 24.18], [-5.02, 0.23, 25.95], [-7.52, -4.21, 38.18], [-7.52, -1.27, 37.74], [-4.97, -2.74, 36.62], [-7.52, -4.2, 35.25], [-7.52, -1.27, 34.3], [-4.97, -2.73, 33.14], [-7.52, -4.2, 32.02], [-7.4, -1.2, 30.97], [-5.07, -2.81, 28.87], [-0.09, 0.1, 28.69], [-7.43, -1.2, 27.66], [-5.56, -3.02, 25.56], [-4.98, 0.19, 38.18], [-2.44, -1.27, 37.74], [-2.43, 1.66, 36.62], [-4.98, 0.2, 35.25], [-2.44, -1.27, 34.3], [-2.43, 1.67, 33.14], [-4.97, 0.2, 32.02], [-2.54, -1.33, 30.98], [-2.34, 1.73, 30.12], [-4.82, 0.28, 28.85], [-2.75, -1.45, 27.3], [-2.15, 1.82, 25.37]], "largest_force_eV_per_A": 0.075}, "notes_on_the_results": {"warnings": ["InF₃'s bare levels, and so the dipole, are those of its partly filled plane, and may be far from a real surface's. So may the line-up, where the crystals hardly bond.", "The Fermi level has reached r²SCAN's own conduction band, whose carriers hold it back, so the barriers are less sure. The edges are read just behind the relaxed atoms.", "A negative barrier's size isn't reliable, since the edges were corrected after the charge had settled, and the k-mesh misses the band's extremum. It means that there is little or no barrier, and that the other is about the gap.", "Alone, the slab of InF₃ has rearranged, moving an atom of In by 2.2 Å. Its bare levels are that slab's, and the work is measured against it.", "The calculated cell of InF₃ differs in shape from its measured one by over 5%, so the fit and the strains may not be the real crystal's."]}, "run_times": ["structure search with the learned potential PET-MAD and D3 (88 atoms): 271 s on 16 vCPUs (AMD EPYC).", "r²SCAN+rVV10 potentials and edges of a bulk crystal in our DFT code (8 atoms): 10 s on 16 vCPUs (AMD EPYC).", "HSE06 band edges of a bulk crystal in our DFT code (8 atoms): 8 s on 16 vCPUs (Intel Xeon).", "r²SCAN+rVV10 relaxation of a slab in our DFT code, 3 runs (24 to 88 atoms): 35 to 159 s each on 16 vCPUs (AMD EPYC).", "r²SCAN+rVV10 single point of a slab in our DFT code, 3 runs (24 to 88 atoms): 28 to 149 s each on 16 vCPUs (AMD EPYC)."]}